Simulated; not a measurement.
{"material": "amorphous Si₇₅Ca₂₅ oxynitride with 32% N", "family": "silicate glasses and oxynitrides", "design": {"base": "Si", "second": "Ca", "second_percent": 25, "third": null, "third_percent": 0, "fourth": null, "fourth_percent": 0, "nitrogen": 32}, "nominal_atomic_percent": {"Ca": 9.97, "N": 19.24, "O": 40.89, "Si": 29.9}, "method": "One cell of this glass, which learned potentials quenched from the melt and DFT then relaxed. One cell's values scatter about the glass's. Springs kept the hot anions from pairing. So fast a quench leaves more disorder than a real glass has, and the composition may really crystallise or unmix. VASP then calculated the cells in r²SCAN+rVV10 at one k-point, without spin. A cell counts as relaxed if no force is over 0.15 eV/Å. A learned potential proposes how the ions follow a strain or a field, and directions in which it slides are pinned. That can leave one cell's modulus a fifth too high. The moduli are Voigt's averages, an upper bound. Neighbours are counted within 1.32 times the cation's usual distance to its three nearest anions, and their means are over the cations. The mean bond length averages each kind of bond's median. The formation energy is from the elements' crystals and molecules, whose runs had their own cutoff and k-meshes, with no correction. The electrons' responses are plain r²SCAN's. The spectrum is of independent electrons on a finer mesh, with the empty bands raised by HSE06's shift. Tauc's line is fitted where α is 30,000 to 200,000 per cm, and no gap is given where it ends well below the cells' lowest transitions. The index is at 633 nm, from ε∞ in a finite field, with that spectrum's dispersion.", "check_against_measurements": {"summary": "Against measurements on dense films and bulk glasses of oxides and oxynitrides, this method's mean error, and its root-mean-square error in a change, were: density 1% low and 5% (45 cases); Young's modulus 18% low and 21% (29 cases); index 1% high and 3% (34 cases); dielectric constant κ 3% low and 37% (76 cases); Tauc gap 13% low and 23% (31 cases, and 1 with no value). Over amorphous materials of all sorts, they were 1% high and 2% for 50 bond lengths, and 1% high and 13% for 53 coordination numbers. No formation energy or thermal conductivity was compared.", "properties": {"density": {"bar": "met", "least_change_taken_as_resolved": "12%"}, "Young's modulus": {"bar": "missed, with an error in a change of 21% (23% among films), against a bar of 11% and 64% for predicting no change", "least_change_taken_as_resolved": "26%"}, "refractive index": {"bar": "missed, with an error in a change of 4.1% among films, against a bar of 3.5% and 19% for predicting no change", "least_change_taken_as_resolved": "7%"}, "dielectric constant κ": {"bar": "missed, with an error in a change of 37% (45% among films), against a bar of 15% and 90% for predicting no change", "least_change_taken_as_resolved": "45%"}, "Tauc gap": {"bar": "missed, with an error in a change of 23%, against a bar of 9% and 39% for predicting no change", "least_change_taken_as_resolved": "26%"}, "mean bond length": {"bar": "missed, with an error in a change of 2.7% among films, against a bar of 2% and 22% for predicting no change", "least_change_taken_as_resolved": "4%"}, "mean coordination number": {"bar": "missed, with an error in a change of 13% (15% among films), against a bar of 10% and 69% for predicting no change", "least_change_taken_as_resolved": "17%"}}}, "atoms_in_the_cell": {"Ca": 10, "N": 18, "O": 39, "Si": 28}, "density_g_per_cm3": 2.82, "youngs_modulus_gpa": 111.817, "mean_coordination": 4.474, "mean_bond_length_angstrom": 1.925, "formation_energy_ev_per_atom": -2.442, "static_dielectric_constant": 7.912, "refractive_index": 1.737, "tauc_gap_ev": 5.516, "bulk_modulus_gpa": 90.096, "shear_modulus_gpa": 43.235, "electronic_dielectric_constant": 2.956, "hse06_gap_between_levels_at_gamma_ev": 4.35, "failures": [], "structure_from_the_learned_potential": {"cubic_cell_side_angstrom": 10.687, "positions_angstrom": {"Ca": [[5.867, 6.92, 0.135], [4.882, 10.168, 4.301], [2.989, 4.807, 10.06], [0.027, 6.454, 7.537], [0.924, 10.08, 6.728], [8.099, 4.294, 10.098], [7.847, 5.37, 3.045], [7.385, 0.535, 0.99], [3.89, 6.97, 6.449], [4.497, 6.212, 3.288]], "N": [[6.264, 2.319, 10.665], [3.75, 3.516, 6.357], [0.012, 3.504, 6.412], [2.544, 5.676, 4.828], [6.313, 3.732, 2.351], [7.296, 10.003, 7.204], [8.4, 0.974, 9.56], [1.903, 8.865, 1.159], [9.642, 3.678, 3.778], [4.035, 0.771, 0.201], [8.423, 7.728, 3.597], [8.087, 4.676, 5.714], [0.291, 0.321, 0.017], [10.401, 6.192, 5.016], [4.256, 2.613, 8.584], [5.391, 0.016, 8.977], [6.305, 4.233, 7.292], [2.043, 1.378, 6.828]], "O": [[7.572, 8.841, 0.894], [7.046, 7.02, 7.398], [8.008, 6.53, 10.47], [2.567, 7.216, 9.735], [0.143, 1.016, 5.093], [4.389, 8.694, 0.099], [1.889, 2.94, 4.548], [6.325, 2.612, 4.883], [0.647, 8.832, 9.266], [5.549, 4.843, 10.572], [0.116, 2.763, 1.387], [1.232, 7.562, 3.38], [7.857, 1.945, 6.931], [9.931, 0.339, 7.805], [6.274, 7.13, 2.32], [8.581, 8.521, 8.999], [9.989, 8.352, 0.599], [4.817, 0.886, 6.524], [1.317, 4.75, 8.524], [1.868, 7.94, 7.206], [0.078, 2.481, 9.111], [5.734, 6.138, 5.316], [3.552, 6.431, 1.206], [9.175, 8.007, 6.474], [10.373, 0.359, 2.542], [2.128, 1.291, 1.961], [0.906, 5.094, 2.625], [3.873, 3.224, 1.079], [2.967, 9.701, 8.891], [9.221, 4.743, 1.342], [4.842, 9.041, 6.568], [9.449, 4.743, 8.397], [4.189, 3.922, 3.81], [1.791, 10.096, 3.769], [6.636, 9.846, 2.995], [4.154, 5.533, 8.211], [10.325, 9.25, 4.739], [3.735, 8.502, 3.257], [4.654, 1.529, 2.925]], "Si": [[1.034, 2.259, 5.767], [9.737, 4.449, 5.225], [4.66, 4.108, 7.69], [7.249, 8.405, 2.604], [4.151, 10.082, 9.955], [7.941, 8.4, 7.496], [10.069, 1.043, 9.379], [9.515, 7.763, 4.802], [5.465, 2.949, 3.531], [2.201, 8.751, 2.916], [3.014, 4.066, 4.94], [5.567, 3.579, 0.856], [10.304, 4.07, 2.31], [0.589, 1.253, 1.458], [5.547, 10.272, 7.304], [0.232, 10.552, 3.977], [8.576, 7.99, 10.567], [5.112, 1.624, 9.697], [8.242, 0.653, 7.884], [2.09, 8.363, 8.71], [6.813, 5.678, 6.419], [1.142, 6.038, 3.958], [0.059, 3.812, 8.153], [3.065, 7.763, 0.537], [3.637, 1.678, 1.576], [7.173, 3.218, 6.182], [3.59, 1.955, 7.06], [0.526, 9.299, 0.171]]}}, "structure_relaxed_by_dft": {"cubic_cell_side_angstrom": 10.671, "positions_angstrom": {"Ca": [[5.852, 6.905, 0.089], [4.892, 10.162, 4.297], [2.975, 4.808, 10.059], [0.006, 6.468, 7.552], [0.921, 10.057, 6.703], [8.077, 4.283, 10.07], [7.846, 5.371, 3.02], [7.389, 0.551, 1.016], [3.871, 6.959, 6.425], [4.505, 6.196, 3.273]], "N": [[6.262, 2.315, 10.658], [3.73, 3.523, 6.361], [0.003, 3.494, 6.409], [2.541, 5.671, 4.809], [6.297, 3.749, 2.351], [7.289, 9.985, 7.198], [8.39, 0.976, 9.551], [1.909, 8.863, 1.169], [9.628, 3.671, 3.768], [4.026, 0.772, 0.207], [8.41, 7.706, 3.57], [8.074, 4.671, 5.709], [0.304, 0.317, 0.013], [10.382, 6.178, 5.007], [4.252, 2.608, 8.574], [5.381, 0.017, 8.962], [6.293, 4.222, 7.285], [2.038, 1.367, 6.811]], "O": [[7.581, 8.84, 0.883], [7.022, 7.01, 7.395], [7.99, 6.511, 10.457], [2.557, 7.21, 9.73], [0.122, 1.022, 5.084], [4.395, 8.678, 0.105], [1.888, 2.931, 4.542], [6.323, 2.601, 4.878], [0.642, 8.819, 9.239], [5.538, 4.832, 10.542], [0.127, 2.756, 1.376], [1.215, 7.564, 3.385], [7.845, 1.932, 6.916], [9.925, 0.334, 7.791], [6.256, 7.128, 2.281], [8.589, 8.493, 8.977], [9.994, 8.303, 0.597], [4.808, 0.886, 6.512], [1.319, 4.762, 8.518], [1.865, 7.92, 7.184], [0.09, 2.481, 9.099], [5.718, 6.128, 5.309], [3.546, 6.413, 1.209], [9.151, 7.98, 6.457], [10.351, 0.35, 2.529], [2.126, 1.279, 1.977], [0.899, 5.092, 2.613], [3.866, 3.219, 1.077], [2.971, 9.683, 8.876], [9.201, 4.714, 1.324], [4.836, 9.022, 6.559], [9.437, 4.748, 8.387], [4.188, 3.914, 3.813], [1.777, 10.081, 3.791], [6.634, 9.844, 2.978], [4.157, 5.544, 8.206], [10.283, 9.243, 4.74], [3.729, 8.49, 3.274], [4.654, 1.527, 2.926]], "Si": [[1.027, 2.254, 5.763], [9.72, 4.442, 5.217], [4.648, 4.106, 7.692], [7.24, 8.395, 2.58], [4.151, 10.07, 9.947], [7.925, 8.385, 7.481], [10.059, 1.045, 9.369], [9.497, 7.742, 4.785], [5.463, 2.948, 3.529], [2.195, 8.745, 2.926], [3.008, 4.061, 4.934], [5.56, 3.577, 0.856], [10.292, 4.056, 2.299], [0.593, 1.244, 1.452], [5.539, 10.26, 7.294], [0.211, 10.539, 3.976], [8.572, 7.968, 10.546], [5.107, 1.622, 9.691], [8.235, 0.646, 7.878], [2.09, 8.349, 8.69], [6.798, 5.665, 6.414], [1.136, 6.033, 3.952], [0.066, 3.813, 8.14], [3.066, 7.755, 0.547], [3.632, 1.672, 1.581], [7.166, 3.214, 6.177], [3.58, 1.953, 7.051], [0.529, 9.279, 0.171]]}}, "run_times": ["melt and quench on the learned potential PET-MAD-S 1.6 (with VASP's single points, to correct its pressure), 6 runs (95 to 103 atoms): 7,524 to 8,215 s each on 4 vCPUs (AMD EPYC).", "r²SCAN+rVV10 relaxation in VASP, 6 runs (95 to 103 atoms): 365 to 679 s each on 16 vCPUs (AMD EPYC).", "r²SCAN response to a field in VASP, 4 runs (95 to 103 atoms): 1,269 to 2,662 s each on 16 vCPUs (AMD EPYC, Intel Xeon).", "r²SCAN+rVV10 force constants in VASP, 4 runs (95 to 103 atoms): 347 to 1,013 s each on 16 vCPUs (AMD EPYC, Intel Xeon).", "r²SCAN+rVV10 elastic constants in VASP, 6 runs (95 to 103 atoms): 556 to 1,451 s each on 16 vCPUs (AMD EPYC, Intel Xeon).", "HSE06 levels in VASP, 4 runs (95 to 103 atoms): 133 to 219 s each on 16 vCPUs (AMD EPYC, Intel Xeon).", "r²SCAN optical spectrum in VASP, 4 runs (95 to 103 atoms): 602 to 961 s each on 16 vCPUs (AMD EPYC)."]}